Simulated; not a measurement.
{"formula": "V3Cr2Ga", "space_group": "P4/mmm", "property": "plasma frequency and Fermi velocity", "method": {"name": "r²SCAN", "program": "The DFT code and BoltzTraP2 26.3.1", "known_error": "In our tests on 28 metals, its plasma frequencies missed the measured ones by 13% in the median and were mostly too high, most of all in the magnets Fe and FeSn, at 1.7 and 2.6 times the measured."}, "notes": ["BoltzTraP2 interpolated the bands from 330 irreducible k-points. The sums over the Fermi surface are at 300 K, without spin–orbit coupling. The plasma frequency is Drude's, unscreened. All electrons are taken to have one mean free path λ, which isn't calculated. Correlations that make electrons heavier are left out.", "These are the figures of the magnetic order that is given, and can change much with that order.", "The remaining notes are on the crystal's structure and ground state.", "r²SCAN puts the magnetic metals Cr, Fe and Co too low in energy beside many of their compounds, so one that has been made can seem unstable, most of all where that element is among its competing phases.", "r²SCAN can give a metal moments that are too large, or that the real one lacks, and can choose the wrong order."], "values": {"plasma_frequency_eV": 2.55, "rms_fermi_velocity_1e5_m_per_s": 2.16, "resistivity_times_mean_free_path_1e-16_ohm_m2": 18.2, "lowest_plasma_frequency_eV": 0.83, "highest_plasma_frequency_eV": 3.06, "resistivity_times_mean_free_path_along_best_axis_1e-16_ohm_m2": 12.6, "resistivity_times_mean_free_path_along_worst_axis_1e-16_ohm_m2": 167}, "structure": {"cell": {"a": 3.037, "c": 8.658}, "sites": [["V", "1a", 0, 0, 0], ["V", "2g", 0, 0, 0.3213], ["Cr", "2h", 0.5, 0.5, 0.169], ["Ga", "1d", 0.5, 0.5, 0.5]], "relaxed_in": "r²SCAN", "starting_structure": "a calculated one from the Alexandria database"}, "ground_state": {"method": "r²SCAN", "program": "dft", "energy_above_hull_meV_per_atom": 87, "magnetic_order": "antiferromagnetic"}, "notes_on_the_results": {"notes": ["The plasma frequency is 3.06 eV in the ab plane and 0.83 along c, with a root mean square of 2.55. On their own k-mesh, these sums have 0.71 states per eV and atom at the Fermi level.", "The resistivity times λ is 12.6 × 10⁻¹⁶ Ω m² in the ab plane and 167 along c, with a harmonic mean of 18.2."]}, "run_times": {"this_property": ["r²SCAN single point with band energies, 5 runs (12 atoms, 576 k-points, spin-polarised): from 22 s (bands at 63 k-points) to 39 s (bands at 330 k-points) on 16 vCPUs (AMD EPYC), summing to 2.6 min.", "BoltzTraP2, band interpolation and Boltzmann transport, 3 runs (12 atoms, 22 bands): from 5 s (63 irreducible k-points) to 6 s (330 irreducible k-points) on 4 vCPUs (Intel Xeon), summing to 16 s.", "Together these used 43 vCPU-minutes."]}}